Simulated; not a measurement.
{"formula": "Y2O2(CN2)", "space_group": "P-3m1", "property": "relaxed structure and formation energy", "method": {"name": "r²SCAN", "program": "dft", "known_error": "On compounds other than oxides and halides in our tests, it missed measured formation enthalpies by 0.06 eV per atom and volumes by 1.6% on average. Its competing phases and elements may have used any of our builds. Put on one zero, their energies agreed within 0.13 meV per atom in nine of ten, but about one magnetic run in fifty ended in another state."}, "notes": ["A learned potential took the relaxation's first steps, and DFT finished it. No distortion of lower symmetry was looked for, except any that an order of spins or orbitals brings, so the crystal may be unstable against one.", "The hull is built from a list of measured and predicted phases of these elements, in the same method. Most of those were relaxed by a learned potential and then loosely by DFT, which in a few left the potential's cell as it was.", "In our tests the cohesive energies of 22 transition metals missed by 0.4 eV per atom on average, and a compound carries its elements' errors in proportion.", "The formation energy is relative to hcp Y (ferromagnetic in r²SCAN, unlike the real metal; the moments lower that metal by about 40 meV per Y atom), graphite, O₂ molecules and N₂ molecules.", "The gap in r²SCAN is typically 20 to 30% too narrow, by our tests."], "structure": {"cell": {"a": 3.708, "c": 8.18}, "sites": [["Y", "2d", "1/3", "2/3", 0.3226], ["C", "1a", 0, 0, 0], ["O", "2d", "1/3", "2/3", 0.6033], ["N", "2c", 0, 0, 0.15]], "relaxed_in": "r²SCAN", "before_relaxation": {"source": "a calculated one from the Materials Project", "space_group": "P-3m1", "cell": {"a": 3.699, "c": 8.169}, "sites": [["Y", "2d", "1/3", "2/3", 0.3225], ["C", "1a", 0, 0, 0], ["O", "2d", "1/3", "2/3", 0.6033], ["N", "2c", 0, 0, 0.1501]]}}, "values": {"formation_energy_eV_per_atom": -2.399, "energy_above_hull_meV_per_atom": 0, "cohesive_energy_eV_per_atom": 6.84, "band_gap_eV": 4.37, "gap_is_direct": false, "least_direct_gap_eV": 4.38, "density_g_per_cm3": 4.26, "volume_Å3_per_atom": 13.91, "magnetic_order": "none", "dimensions_of_bonding": 3, "is_polar": false, "nearest_neighbours_Å": {"C–N": 1.23, "Y–O": 2.22}, "neighbours": {"Y": "4 O (3 at 2.22 and 1 at 2.30 Å) and 3 N at 2.56 Å", "C": "2 N at 1.23 Å (180° apart)", "O": "4 Y (3 at 2.22 and 1 at 2.30 Å)", "N": "1 C at 1.23 Å and 3 Y at 2.56 Å"}, "shortest_distances_of_other_pairs_Å": {"Y–Y": 3.61}, "lowest_mixture_of_other_formulas": [{"formula": "Y2(CN2)3", "space_group": "C2/m", "share_of_atoms": 0.524, "formation_energy_eV_per_atom": -0.935, "structure_is_by_analogy": true}, {"formula": "Y2O3", "space_group": "Ia-3", "share_of_atoms": 0.476, "formation_energy_eV_per_atom": -3.871, "structure_is_from": "the Materials Project"}], "energy_above_that_mixture_meV_per_atom": -66}, "notes_on_the_results": {"notes": ["Through its 4 O and 3 N, Y shares edges with 9 Y. That count leaves out C.", "Another structure of this formula, one from the Materials Project in space group P6_3/mmc, lies 1 meV per atom above the crystal, which counts as a tie, and has nearly the same volume.", "The relaxed crystal is itself among the listed phases, one from the Materials Project, and the Materials Project or the COD lists a sample in its space group.", "No moments survive from a start with parallel spins.", "The band gap is indirect, from a point near k = (0.06, 0, 0.1) to Γ. At their nearest, the two edges' k-points lie 0.13 Å⁻¹ apart. The least direct gap lies at Γ. Here k is in the reciprocal axes of the conventional cell."]}, "run_times": {"relaxation_and_ground_state": ["r²SCAN single point, 2 runs (7 atoms): 6 s (450 k-points) and 7 s (108 k-points, spin-polarised) on 4 vCPUs (AMD EPYC).", "r²SCAN relaxation (7 atoms, 108 k-points, 5 steps): 8 s on 4 vCPUs (AMD EPYC).", "r²SCAN single point with band energies, 4 runs (7 atoms, 108 k-points): from 6 s (bands at 19 k-points) to 8 s (bands at 100 k-points) on 4 vCPUs (AMD EPYC), summing to 26 s.", "Together these used 3.1 vCPU-minutes."]}}